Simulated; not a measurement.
{"material": "amorphous SiO₂/largely crystalline HfO₂ with an oxide layer of 75% Rb and 25% U", "family": "dipole layers between amorphous silica and largely crystalline hafnia", "design": {"dopant": "Rb", "codopant": "U", "share": 25}, "added_cations_1e14_per_cm2": {"Rb": 5.44, "U": 1.81}, "method": "Learned potentials made this structure. NEP89 quenched the two films, and PET-MAD relaxed them, and then, with every mass set to 25 u, melted the middle of the stack at 5000 K, held it at 3200 K for 4.5 ps, cooled it to 1400 K in 9 ps and then to 100 K, and relaxed it. r²SCAN at 500 eV (PAW, Γ point, dipole correction) then relaxed it for up to 12 steps, towards 0.12 eV/Å. Atoms tagged 0 stayed where the potentials put them, and those tagged 2 moved as one body. The undoped stacks' and crystalline oxides' values were calculated beforehand in the DFT code, with the same PAW files. A threshold shift is the vacuum step of a blank, which is the same stack with a layer of HfO₂, less this stack's.", "check_against_measurements": "This method missed its check: for six elements, differences between mean shifts were 0.32 V off, where 0.25 was allowed and predicting no change gives 0.44. That supports a large change's direction, and not its size. The other quantities are unchecked. No measured shift was compared for Rb. No measured shift was compared for U.", "limits": "There is no silicon channel, gate metal or fixed charge, and the layer was put at the interface by hand. The potentials have no explicit long-range electrostatics. PET-MAD's energies favour large dipoles more than r²SCAN's do, so it probably exaggerates differences between layers. The slab's free faces can set its gap. The melt's height is fixed by an assumed volume for each oxide, which the added thickness mostly repeats.", "note": "This is one small glass. Its step scatters from glass to glass by 0.6 to 1.2 V, depending on the layer, so only the mean of many is a prediction. A state's shares are as the DFT code divides it among the atoms, and another division would give other shares.", "zero_of_the_shifts": "The blank only adds HfO₂ to HfO₂, which should shift nothing, yet its vacuum step lies 0.26 ± 0.05 V from that of the stack with no layer, for an unknown cause. So the zero of these shifts is unsure by about that much, and those from the blank were mostly more negative than the measured ones.", "threshold_shift_of_all_cells_V": {"mean": -1.321, "standard_error": 0.109, "cells": 113, "mean_from_the_stack_with_no_layer": -1.048}, "r2SCAN": {"vacuum_step_hafnia_less_silica_eV": 0.457, "slab_gap_eV": 2.015, "highest_filled_state_shares": {"Si": 0.0, "O": 0.89, "Hf": 0.02, "Rb": 0.01, "U": 0.08}, "lowest_empty_state_shares": {"Si": 0.0, "O": 0.11, "Hf": 0.01, "Rb": 0.0, "U": 0.89}, "threshold_shift_V": -1.418, "largest_force_left_eV_per_angstrom": 0.615, "dopants": {"Rb": {"effective_coordination_number": 5.55, "oxygen_bond_angstrom": 2.895, "share_of_its_oxygens_on_Si": 0.69, "share_of_its_oxygens_on_Hf": 0.19}, "U": {"effective_coordination_number": 3.67, "oxygen_bond_angstrom": 1.981, "share_of_its_oxygens_on_Si": 0.0, "share_of_its_oxygens_on_Hf": 0.56}}, "Si_O_Si_bridges": 47, "oxygens_on_one_Si": 3, "O_O_bonds": 0}, "structure_from_the_learned_potentials": {"cell_angstrom": [10.5, 10.5, 30.0], "elements": "Si O Si O O Si Si O Si O O O O Si O Si O O O O Si O Si O O Si Si Si O O O O Si O O Si O O O Si O O O Si O Si O O O O O O O Si Si O O O O O O O Si Si Si O Si O O Si O O Hf Hf Hf Hf Hf O O O Hf Hf O Hf Hf O O O O O O Hf O O O O O O Hf Hf O Hf O O O O O O Hf O O O Hf O Hf O Hf Hf O O O O O Hf O Hf O O O O O Hf Hf O Hf Hf O O O O O O O O Rb O O O U Rb O O O O O Rb Rb O Rb Rb U", "tags": "11110010100100000000010111100001010100101010001010110011000111111111001122212222211122112112121211111212111212122212112122121212122112212111212211111111111111111", "positions_angstrom": [[7.017, 4.74, 9.217], [2.826, 2.337, 14.254], [2.355, 2.668, 10.135], [4.114, 4.427, 20.804], [0.617, 8.298, 5.913], [5.634, 7.336, 8.593], [5.297, 4.369, 11.578], [6.863, 6.361, 9.043], [10.401, 9.503, 11.94], [8.092, 10.269, 7.989], [0.619, 5.64, 6.048], [5.062, 7.863, 9.992], [3.835, 1.949, 5.422], [0.667, 4.243, 6.878], [4.625, 6.351, 7.767], [8.202, 0.136, 6.394], [4.425, 3.103, 7.664], [7.179, 9.641, 5.582], [0.771, 4.534, 8.477], [8.822, 2.155, 8.623], [4.677, 1.736, 8.502], [5.678, 4.202, 9.987], [8.435, 2.931, 7.256], [2.522, 9.96, 10.194], [8.79, 2.683, 12.166], [3.948, 7.132, 10.954], [3.249, 2.1, 12.764], [1.352, 7.004, 6.508], [7.817, 1.752, 6.272], [5.42, 7.312, 5.421], [9.778, 3.491, 6.556], [10.479, 9.979, 10.382], [3.579, 0.453, 6.065], [9.44, 0.078, 12.675], [2.006, 3.444, 6.446], [2.851, 9.77, 11.786], [9.753, 10.49, 5.914], [1.272, 7.04, 8.142], [3.648, 8.35, 12.018], [5.799, 8.831, 5.987], [3.672, 0.491, 12.465], [2.869, 7.014, 5.96], [9.192, 5.344, 12.471], [7.788, 0.97, 9.037], [6.238, 1.427, 8.826], [0.658, 9.84, 6.41], [8.255, 4.467, 10.211], [2.009, 0.063, 5.856], [0.326, 6.043, 10.533], [0.725, 9.852, 8.019], [7.957, 0.623, 10.597], [1.407, 9.616, 12.57], [3.978, 0.544, 7.643], [3.627, 3.347, 6.268], [10.478, 6.368, 12.102], [1.326, 1.659, 9.29], [5.976, 8.555, 7.58], [4.214, 4.76, 5.669], [7.401, 4.099, 7.779], [9.849, 7.965, 12.035], [1.056, 6.164, 13.21], [3.83, 1.984, 9.85], [8.27, 4.194, 11.814], [1.534, 5.684, 9.447], [8.198, 1.102, 12.183], [4.424, 3.214, 12.29], [1.186, 0.038, 9.432], [6.736, 4.367, 12.361], [4.566, 9.791, 5.504], [4.319, 6.324, 6.164], [2.722, 6.696, 10.082], [2.449, 4.272, 10.02], [6.925, 4.417, 23.047], [9.512, 2.664, 24.146], [4.262, 9.666, 24.138], [2.694, 4.44, 19.348], [9.514, 9.663, 24.143], [8.365, 0.917, 24.571], [5.516, 6.165, 22.563], [2.794, 6.166, 22.758], [1.678, 4.417, 23.05], [5.246, 6.128, 20.487], [6.305, 6.447, 14.793], [7.929, 4.356, 19.025], [9.511, 6.162, 24.145], [5.556, 4.419, 24.522], [1.411, 2.72, 18.82], [9.14, 2.605, 18.777], [0.306, 7.919, 24.512], [4.517, 8.254, 16.23], [9.392, 0.934, 20.7], [1.678, 7.917, 23.042], [6.586, 0.633, 16.822], [8.364, 4.417, 24.574], [4.072, 7.856, 20.892], [0.305, 4.412, 24.52], [1.39, 7.94, 20.928], [1.429, 0.955, 20.807], [2.673, 7.82, 19.384], [2.714, 1.074, 18.994], [7.622, 4.68, 17.03], [6.927, 7.912, 23.044], [6.616, 9.788, 19.015], [2.791, 2.669, 22.762], [6.665, 0.933, 20.932], [1.614, 9.637, 18.917], [3.647, 0.523, 17.25], [0.267, 2.659, 22.564], [5.292, 2.674, 20.421], [8.046, 6.163, 22.752], [6.681, 7.899, 20.825], [5.512, 2.675, 22.562], [6.928, 0.917, 23.044], [2.791, 9.667, 22.75], [0.091, 9.72, 20.37], [5.554, 0.918, 24.511], [0.036, 2.665, 20.366], [5.26, 9.568, 20.506], [8.365, 7.909, 24.571], [9.006, 6.252, 18.901], [8.041, 2.668, 22.757], [3.115, 7.92, 24.569], [4.16, 0.793, 20.389], [4.262, 2.668, 24.148], [4.257, 9.002, 18.746], [1.676, 0.916, 23.044], [9.418, 4.398, 20.546], [3.115, 0.915, 24.57], [9.426, 8.003, 20.637], [0.264, 9.668, 22.558], [5.556, 7.917, 24.515], [7.969, 7.998, 19.154], [7.951, 0.969, 19.284], [3.114, 4.42, 24.579], [4.263, 6.167, 24.148], [10.427, 6.189, 20.412], [5.514, 9.662, 22.555], [1.419, 4.379, 20.904], [3.882, 2.821, 18.919], [6.659, 4.434, 20.829], [0.271, 6.162, 22.565], [6.65, 2.626, 18.968], [0.305, 0.912, 24.518], [8.038, 9.664, 22.762], [0.251, 3.638, 14.428], [6.982, 0.902, 13.13], [1.369, 6.181, 18.973], [3.84, 6.142, 18.933], [5.381, 9.741, 17.032], [1.732, 10.369, 15.396], [2.019, 2.329, 11.698], [4.642, 5.875, 11.761], [6.482, 6.144, 18.875], [4.803, 4.863, 16.55], [7.122, 8.039, 17.139], [3.361, 5.686, 14.321], [6.697, 8.582, 12.917], [9.143, 9.741, 18.812], [6.005, 2.726, 15.015], [9.267, 7.79, 8.921], [6.158, 6.178, 16.671]]}, "structure_after_r2SCAN": {"cell_angstrom": [10.5, 10.5, 30.0], "elements": "Si O Si O O Si Si O Si O O O O Si O Si O O O O Si O Si O O Si Si Si O O O O Si O O Si O O O Si O O O Si O Si O O O O O O O Si Si O O O O O O O Si Si Si O Si O O Si O O Hf Hf Hf Hf Hf O O O Hf Hf O Hf Hf O O O O O O Hf O O O O O O Hf Hf O Hf O O O O O O Hf O O O Hf O Hf O Hf Hf O O O O O Hf O Hf O O O O O Hf Hf O Hf Hf O O O O O O O O Rb O O O U Rb O O O O O Rb Rb O Rb Rb U", "tags": "11110010100100000000010111100001010100101010001010110011000111111111001122212222211122112112121211111212111212122212112122121212122112212111212211111111111111111", "positions_angstrom": [[7.027, 4.746, 9.21], [2.916, 2.433, 14.227], [2.382, 2.692, 10.126], [5.849, 5.381, 19.742], [0.617, 8.298, 5.913], [5.634, 7.336, 8.593], [5.313, 4.442, 11.557], [6.863, 6.361, 9.043], [10.427, 9.537, 11.922], [8.092, 10.269, 7.989], [0.619, 5.64, 6.048], [5.059, 7.87, 9.987], [3.835, 1.949, 5.422], [0.667, 4.243, 6.878], [4.625, 6.351, 7.767], [8.202, 0.136, 6.394], [4.425, 3.103, 7.664], [7.179, 9.641, 5.582], [0.771, 4.534, 8.477], [8.822, 2.155, 8.623], [4.677, 1.736, 8.502], [5.676, 4.239, 9.968], [8.435, 2.931, 7.256], [2.53, 9.987, 10.158], [8.73, 2.716, 12.186], [3.928, 7.154, 10.953], [3.32, 2.169, 12.751], [1.352, 7.004, 6.508], [7.817, 1.752, 6.272], [5.42, 7.312, 5.421], [9.778, 3.491, 6.556], [10.472, 10.066, 10.372], [3.579, 0.453, 6.065], [9.455, 0.098, 12.674], [2.006, 3.444, 6.446], [2.867, 9.836, 11.756], [9.753, 10.49, 5.914], [1.272, 7.04, 8.142], [3.644, 8.398, 11.986], [5.799, 8.831, 5.987], [3.721, 0.548, 12.41], [2.869, 7.014, 5.96], [9.322, 5.318, 12.418], [7.788, 0.97, 9.037], [6.238, 1.427, 8.826], [0.658, 9.84, 6.41], [8.296, 4.464, 10.164], [2.009, 0.063, 5.856], [0.348, 6.055, 10.487], [0.725, 9.852, 8.019], [7.902, 0.662, 10.637], [1.432, 9.687, 12.535], [3.978, 0.544, 7.643], [3.627, 3.347, 6.268], [10.546, 6.406, 12.064], [1.35, 1.69, 9.274], [5.976, 8.555, 7.58], [4.214, 4.76, 5.669], [7.401, 4.099, 7.779], [9.931, 7.994, 11.93], [1.192, 6.247, 13.102], [3.852, 1.986, 9.856], [8.324, 4.253, 11.778], [1.553, 5.685, 9.434], [8.242, 1.132, 12.221], [4.532, 3.24, 12.268], [1.19, 0.075, 9.415], [6.786, 4.54, 12.274], [4.566, 9.791, 5.504], [4.319, 6.324, 6.164], [2.744, 6.696, 10.051], [2.478, 4.288, 9.982], [8.655, 5.382, 22.029], [11.243, 3.629, 23.127], [5.992, 10.631, 23.12], [4.456, 5.405, 18.278], [11.245, 10.629, 23.125], [10.096, 1.882, 23.553], [7.246, 7.13, 21.544], [4.524, 7.131, 21.74], [3.409, 5.382, 22.031], [6.971, 7.121, 19.515], [7.804, 7.178, 14.004], [9.622, 5.344, 18.071], [11.242, 7.128, 23.127], [7.286, 5.385, 23.504], [3.154, 3.707, 17.804], [10.861, 3.576, 17.744], [2.036, 8.884, 23.493], [6.087, 9.077, 15.326], [11.113, 1.897, 19.683], [3.409, 8.882, 22.024], [8.151, 1.623, 15.843], [10.094, 5.382, 23.555], [5.805, 8.826, 19.924], [2.035, 5.377, 23.501], [3.111, 8.883, 19.91], [3.144, 1.922, 19.779], [4.456, 8.809, 18.395], [4.434, 2.019, 17.985], [9.038, 5.584, 16.115], [8.658, 8.877, 22.025], [8.385, 10.733, 17.974], [4.522, 3.634, 21.743], [8.381, 1.877, 19.92], [3.327, 10.579, 17.934], [5.289, 1.338, 16.266], [1.997, 3.624, 21.545], [7.003, 3.618, 19.411], [9.776, 7.128, 21.733], [8.413, 8.882, 19.823], [7.243, 3.64, 21.544], [8.659, 1.882, 22.025], [4.522, 10.633, 21.732], [1.801, 10.667, 19.375], [7.285, 1.883, 23.492], [1.769, 3.639, 19.341], [7.028, 10.554, 19.457], [10.096, 8.875, 23.553], [10.766, 7.189, 17.816], [9.771, 3.634, 21.739], [4.845, 8.886, 23.55], [5.878, 1.776, 19.389], [5.992, 3.633, 23.13], [6.014, 9.972, 17.78], [3.406, 1.882, 22.026], [11.159, 5.376, 19.544], [4.845, 1.88, 23.551], [11.141, 8.944, 19.572], [1.994, 10.633, 21.54], [7.286, 8.882, 23.496], [9.638, 8.934, 18.095], [9.663, 1.917, 18.29], [4.845, 5.385, 23.56], [5.994, 7.132, 23.129], [12.182, 7.155, 19.359], [7.245, 10.628, 21.537], [3.169, 5.368, 19.851], [5.626, 3.758, 17.847], [8.394, 5.378, 19.833], [2.001, 7.127, 21.546], [8.387, 3.571, 17.994], [2.036, 1.877, 23.499], [9.768, 10.629, 21.743], [0.29, 3.737, 14.529], [7.084, 0.892, 13.267], [3.145, 7.16, 17.888], [5.635, 7.146, 17.922], [7.042, 10.64, 15.832], [2.352, 10.477, 15.371], [2.084, 2.377, 11.686], [4.61, 5.915, 11.79], [8.26, 7.136, 17.97], [6.0, 5.851, 15.734], [8.688, 8.944, 16.142], [3.232, 6.294, 14.565], [6.534, 8.752, 12.344], [10.902, 10.706, 17.753], [6.294, 3.428, 14.794], [9.309, 7.781, 8.928], [7.529, 7.042, 15.834]]}, "run_times": ["melt and quench of 2 cells with the learned potential PET-MAD, 64 runs (161 atoms): 2,244 to 7,553 s each on 4 vCPUs (AMD EPYC, Intel Xeon).", "r²SCAN relaxation, 122 runs (161 atoms): 326 to 2,683 s each on 16 vCPUs (AMD EPYC, Intel Xeon).", "HSE06 single point, 2 runs (161 atoms): 611 to 837 s each on 16 vCPUs (AMD EPYC)."]}